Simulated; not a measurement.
{"formula": "AlAs", "space_group": "F-43m", "property": "sound speeds, the Debye temperature, and rough estimates of the thermal conductivity", "method": {"name": "Christoffel's equation for sound, starting from the crystal as relaxed in rev-vdW-DF2", "program": "VASP 6.6.1", "run_in": "rev-vdW-DF2", "by_quantity": ["Debye temperature, longitudinal speed of sound, transverse speed of sound: rev-vdW-DF2, from the elastic constants"], "in_general": "The elastic constants, from strained cells in the ground state's own method, give the speeds and the Debye temperature. Cahill's model gives the conductivity of a glass, and Slack's formula a rough one for the crystal, with no scattering calculated and the anharmonicity guessed from Poisson's ratio. In our test on 51 measured crystals, with r²SCAN's elastic constants, Slack's was typically off by a factor of 2.6, either way. The ground state's own program gives the stresses. Our own scripts fit the elastic constants to them, and apply the published formulas."}, "values": {"longitudinal_sound_speed_of_a_polycrystal_in_km/s": 5.82, "shear_sound_speed_of_a_polycrystal_in_km/s": 3.34, "Debye_mean_of_the_sound_speeds_in_km/s": 3.68, "highest_sound_speed_in_any_direction_in_km/s": 6.19, "lowest_sound_speed_in_any_direction_in_km/s": 2.74, "acoustic_impedance_of_a_polycrystal_in_MRayl": 21.2, "Debye_temperature_from_the_elastic_constants_in_K": 384, "least_lattice_thermal_conductivity_at_300_K_by_Cahill's_model_in_W/(m_K)": 0.77, "lattice_thermal_conductivity_at_300_K_by_Slack's_formula_in_W/(m_K)": 23.9}, "structure": {"cell": {"a": 5.703}, "sites": [["Al", "4a", 0, 0, 0], ["As", "4c", 0.25, 0.25, 0.25]], "relaxed_in": "rev-vdW-DF2", "starting_structure": "a measured one from the Crystallography Open Database"}, "notes_on_the_results": {"notes": ["Sound, from the elastic constants by VASP's rev-vdW-DF2: in a polycrystal 5.82 km/s lengthwise and 3.34 in shear, from a bulk modulus of 69.2 GPa, a shear modulus of 40.7 GPa and a density of 3.65 g/cm³. Its acoustic impedance is 21.2 MRayl.", "The three waves' speeds in km/s are 5.38, 3.82 and 3.82 along a. Over all directions they range from 2.74 to 6.19.", "Debye temperature: 384 K, from a mean speed of 3.68 km/s, which is over the single crystal's directions and weights the slowest waves most.", "Cahill's model gives 0.77 W/(m K) at 300 K for the conductivity that its lattice would have as a glass, which is roughly the least that it could have.", "Slack's formula gives 24 W/(m K) at 300 K, for 2 atoms in the primitive cell and a Grüneisen parameter of 1.52, which is only guessed from Poisson's ratio, 0.25. No scattering of phonons was calculated."]}, "run_times": {"this_calculation": ["The learned potential PET-OMat, finite-difference Hessian to precondition DFT's relaxation, 2 runs (2 atoms): 9 s each on 4 vCPUs (AMD EPYC).", "VASP, rev-vdW-DF2 relaxation in a fixed cell for the elastic constants, 2 runs (2 atoms, 7×7×7 k-mesh, 2 steps): 22 to 26 s each on 16 vCPUs (AMD EPYC).", "Together these used 14 vCPU-minutes."]}}